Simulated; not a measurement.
{"material": "amorphous SiO₂/largely crystalline HfO₂ with an oxide layer of 75% Mg and 25% Ta", "family": "dipole layers between amorphous silica and largely crystalline hafnia", "design": {"dopant": "Mg", "codopant": "Ta", "share": 25}, "added_cations_1e14_per_cm2": {"Mg": 5.44, "Ta": 1.81}, "method": "Learned potentials made this structure. NEP89 quenched the two films, and PET-MAD relaxed them, and then, with every mass set to 25 u, melted the middle of the stack at 5000 K, held it at 3200 K for 4.5 ps, cooled it to 1400 K in 9 ps and then to 100 K, and relaxed it. r²SCAN at 500 eV (PAW, Γ point, dipole correction) then relaxed it for up to 12 steps, towards 0.12 eV/Å. Atoms tagged 0 stayed where the potentials put them, and those tagged 2 moved as one body. The undoped stacks' and crystalline oxides' values were calculated beforehand in the DFT code, with the same PAW files. A threshold shift is the vacuum step of a blank, which is the same stack with a layer of HfO₂, less this stack's.", "check_against_measurements": "This method missed its check: for six elements, differences between mean shifts were 0.32 V off, where 0.25 was allowed and predicting no change gives 0.44. That supports a large change's direction, and not its size. The other quantities are unchecked.", "limits": "There is no silicon channel, gate metal or fixed charge, and the layer was put at the interface by hand. The potentials have no explicit long-range electrostatics. PET-MAD's energies favour large dipoles more than r²SCAN's do, so it probably exaggerates differences between layers. The slab's free faces can set its gap. The melt's height is fixed by an assumed volume for each oxide, which the added thickness mostly repeats.", "note": "This is one small glass. Its step scatters from glass to glass by 0.6 to 1.2 V, depending on the layer, so only the mean of many is a prediction. A state's shares are as the DFT code divides it among the atoms, and another division would give other shares.", "zero_of_the_shifts": "The blank only adds HfO₂ to HfO₂, which should shift nothing, yet its vacuum step lies 0.26 ± 0.05 V from that of the stack with no layer, for an unknown cause. So the zero of these shifts is unsure by about that much, and those from the blank were mostly more negative than the measured ones.", "threshold_shift_of_all_cells_V": {"mean": -0.267, "standard_error": 0.081, "cells": 128, "mean_from_the_stack_with_no_layer": -0.003}, "r2SCAN": {"vacuum_step_hafnia_less_silica_eV": -2.12, "slab_gap_eV": 3.613, "highest_filled_state_shares": {"Si": 0.04, "O": 0.94, "Hf": 0.0, "Mg": 0.02, "Ta": 0.0}, "lowest_empty_state_shares": {"Si": 0.02, "O": 0.33, "Hf": 0.12, "Mg": 0.0, "Ta": 0.52}, "threshold_shift_V": 0.728, "largest_force_left_eV_per_angstrom": 0.099, "dopants": {"Mg": {"effective_coordination_number": 4.04, "oxygen_bond_angstrom": 2.006, "share_of_its_oxygens_on_Si": 0.61, "share_of_its_oxygens_on_Hf": 0.33}, "Ta": {"effective_coordination_number": 5.08, "oxygen_bond_angstrom": 1.935, "share_of_its_oxygens_on_Si": 0.27, "share_of_its_oxygens_on_Hf": 0.64}}, "Si_O_Si_bridges": 42, "oxygens_on_one_Si": 12, "O_O_bonds": 0}, "structure_from_the_learned_potentials": {"cell_angstrom": [10.5, 10.5, 28.0], "elements": "Si O O O O O O O O O Si Si O Si O O O O O Si O O Si Si Si O O Si O O O O O Si Si Si Si O O O Si O Si O O Si O Si O O O O O O O Si Si O O Si O Si Si O O Si O O O O O Si Hf Hf O Hf Hf O O O Hf O Hf O O O O O O O O O O O Hf Hf O O O O O O O O O O O Hf O O O Hf O Hf Hf O Hf O O Hf O Hf Hf O O Hf O O Hf O O Hf Hf O Hf O O O Hf O Hf O O Hf Mg O O Mg Mg O O Mg O O O O Ta Mg Ta O Mg O O", "tags": "0100100000001111101000011001101000111101010101101010101100100110000111101112121222122222222111221122211212211212121112121222111221112121111212211111111111111111111", "positions_angstrom": [[1.001, 0.464, 6.154], [0.906, 9.082, 9.721], [0.733, 9.462, 5.527], [10.414, 1.648, 5.813], [1.964, 6.914, 11.128], [9.079, 9.995, 8.491], [3.467, 5.588, 7.366], [7.79, 6.24, 5.166], [2.524, 7.428, 5.541], [0.857, 7.606, 7.479], [3.625, 1.691, 6.618], [9.263, 5.832, 5.749], [8.965, 1.914, 12.757], [4.978, 9.576, 11.922], [4.357, 1.659, 14.044], [8.022, 4.201, 12.146], [7.748, 6.618, 11.344], [1.061, 4.887, 7.716], [10.025, 8.19, 11.612], [0.24, 6.236, 8.109], [2.949, 3.075, 7.104], [9.174, 3.035, 7.846], [0.988, 7.881, 5.876], [8.656, 5.311, 11.097], [3.55, 2.886, 10.53], [4.939, 6.402, 5.218], [7.831, 2.153, 5.788], [1.065, 1.631, 11.418], [10.438, 6.614, 9.61], [4.55, 7.909, 7.298], [4.838, 2.201, 9.795], [6.599, 3.22, 7.846], [0.977, 0.293, 7.76], [2.572, 4.368, 7.979], [7.765, 2.604, 11.916], [0.115, 10.336, 9.071], [9.907, 8.081, 13.181], [7.457, 9.004, 10.322], [10.41, 6.859, 5.156], [5.639, 8.092, 11.925], [3.802, 6.824, 6.333], [7.702, 2.427, 10.256], [9.294, 2.764, 6.222], [8.287, 4.781, 9.578], [5.089, 1.95, 5.95], [6.682, 7.654, 10.797], [2.746, 4.007, 9.545], [7.906, 3.385, 8.823], [1.092, 0.771, 12.813], [3.947, 0.714, 7.851], [3.76, 9.425, 12.947], [9.305, 6.053, 7.373], [0.107, 0.996, 10.231], [6.349, 5.993, 7.328], [0.83, 3.179, 11.78], [5.9, 1.167, 13.844], [7.565, 9.588, 8.822], [6.233, 4.165, 5.391], [9.099, 6.908, 13.969], [6.339, 5.727, 5.721], [6.504, 0.295, 8.596], [4.987, 0.685, 9.152], [0.719, 7.713, 10.583], [2.498, 0.951, 5.706], [7.126, 8.416, 7.803], [6.422, 2.822, 6.259], [9.533, 4.225, 5.496], [10.12, 5.375, 11.732], [5.766, 7.07, 9.596], [3.726, 3.822, 11.8], [4.701, 10.136, 10.393], [5.906, 7.376, 8.033], [1.593, 3.224, 18.668], [8.775, 2.792, 18.706], [6.074, 10.49, 12.734], [8.704, 7.055, 22.415], [5.164, 8.034, 18.627], [1.701, 8.31, 20.831], [4.896, 1.385, 17.56], [1.704, 0.335, 21.025], [3.453, 9.722, 21.314], [5.203, 8.31, 20.833], [5.303, 2.962, 18.732], [10.456, 5.906, 22.839], [3.453, 3.099, 22.786], [8.704, 5.583, 21.029], [10.454, 8.345, 22.787], [5.202, 3.059, 20.829], [6.949, 3.098, 22.785], [6.953, 8.348, 22.79], [3.455, 0.659, 22.839], [8.984, 9.297, 13.875], [3.59, 9.513, 19.166], [6.998, 1.748, 18.793], [3.454, 4.47, 21.314], [10.454, 9.72, 21.317], [1.688, 9.239, 17.457], [3.079, 7.375, 15.574], [10.454, 3.097, 22.784], [6.952, 0.658, 22.844], [1.704, 3.06, 20.829], [6.966, 9.504, 19.104], [6.624, 0.806, 15.257], [3.454, 5.908, 22.842], [5.37, 6.68, 17.052], [8.703, 8.31, 20.833], [5.205, 0.334, 21.025], [0.159, 0.343, 17.563], [5.332, 4.201, 17.18], [5.202, 5.584, 21.026], [0.043, 1.813, 18.961], [6.953, 9.721, 21.319], [3.286, 6.918, 18.531], [1.705, 7.055, 22.413], [6.873, 0.329, 17.293], [10.276, 9.513, 19.11], [8.642, 8.129, 18.707], [8.702, 0.334, 21.03], [8.336, 6.562, 16.492], [5.204, 1.806, 22.413], [6.958, 4.232, 19.219], [8.703, 1.806, 22.414], [5.203, 7.056, 22.415], [6.952, 5.909, 22.839], [3.466, 3.842, 19.181], [3.486, 0.003, 17.352], [8.261, 9.138, 16.85], [10.454, 0.658, 22.84], [1.705, 1.807, 22.413], [8.623, 4.156, 17.218], [10.334, 4.386, 14.9], [1.544, 7.797, 18.847], [6.952, 4.471, 21.314], [0.374, 10.298, 15.568], [10.454, 4.471, 21.314], [8.834, 1.183, 17.233], [7.019, 6.921, 18.93], [6.369, 8.043, 14.742], [6.933, 5.428, 17.546], [1.706, 5.585, 21.023], [10.276, 5.279, 16.522], [3.45, 8.349, 22.785], [8.703, 3.06, 20.831], [3.666, 5.56, 16.53], [4.473, 8.539, 14.699], [10.429, 4.254, 19.184], [2.016, 1.455, 17.555], [9.959, 3.865, 13.074], [4.503, 3.574, 13.509], [3.088, 9.954, 15.417], [1.724, 4.674, 17.147], [2.839, 0.467, 13.667], [0.464, 7.232, 16.225], [0.927, 8.287, 13.732], [3.998, 4.8, 14.862], [5.246, 9.367, 17.092], [8.074, 8.036, 15.213], [9.922, 0.549, 13.85], [1.531, 8.568, 15.485], [10.278, 6.916, 18.712], [1.599, 4.998, 11.309], [2.595, 1.593, 10.8], [6.42, 2.467, 12.909]]}, "structure_after_r2SCAN": {"cell_angstrom": [10.5, 10.5, 28.0], "elements": "Si O O O O O O O O O Si Si O Si O O O O O Si O O Si Si Si O O Si O O O O O Si Si Si Si O O O Si O Si O O Si O Si O O O O O O O Si Si O O Si O Si Si O O Si O O O O O Si Hf Hf O Hf Hf O O O Hf O Hf O O O O O O O O O O O Hf Hf O O O O O O O O O O O Hf O O O Hf O Hf Hf O Hf O O Hf O Hf Hf O O Hf O O Hf O O Hf Hf O Hf O O O Hf O Hf O O Hf Mg O O Mg Mg O O Mg O O O O Ta Mg Ta O Mg O O", "tags": "0100100000001111101000011001101000111101010101101010101100100110000111101112121222122222222111221122211212211212121112121222111221112121111212211111111111111111111", "positions_angstrom": [[1.001, 0.464, 6.154], [0.889, 9.115, 9.749], [0.733, 9.462, 5.527], [10.414, 1.648, 5.813], [1.901, 6.982, 11.246], [9.079, 9.995, 8.491], [3.467, 5.588, 7.366], [7.79, 6.24, 5.166], [2.524, 7.428, 5.541], [0.857, 7.606, 7.479], [3.625, 1.691, 6.618], [9.263, 5.832, 5.749], [8.779, 1.937, 12.706], [4.845, 9.544, 11.804], [4.129, 1.702, 13.829], [7.921, 4.232, 12.114], [7.681, 6.633, 11.345], [1.061, 4.887, 7.716], [9.862, 8.181, 11.472], [0.24, 6.236, 8.109], [2.949, 3.075, 7.104], [9.174, 3.035, 7.846], [0.988, 7.881, 5.876], [8.602, 5.333, 11.097], [3.488, 2.882, 10.529], [4.939, 6.402, 5.218], [7.831, 2.153, 5.788], [0.932, 1.685, 11.361], [10.498, 6.574, 9.623], [4.55, 7.909, 7.298], [4.781, 2.15, 9.85], [6.599, 3.22, 7.846], [0.977, 0.293, 7.76], [2.572, 4.368, 7.979], [7.616, 2.656, 11.858], [0.103, 10.347, 9.05], [9.564, 7.957, 13.007], [7.406, 9.006, 10.318], [10.41, 6.859, 5.156], [5.544, 8.088, 11.877], [3.802, 6.824, 6.333], [7.634, 2.446, 10.218], [9.294, 2.764, 6.222], [8.3, 4.785, 9.578], [5.089, 1.95, 5.95], [6.616, 7.662, 10.779], [2.693, 3.956, 9.523], [7.906, 3.385, 8.823], [0.85, 0.737, 12.686], [3.947, 0.714, 7.851], [3.642, 9.449, 12.851], [9.305, 6.053, 7.373], [0.042, 1.074, 10.131], [6.349, 5.993, 7.328], [0.699, 3.219, 11.774], [5.666, 1.224, 13.607], [7.565, 9.588, 8.822], [6.233, 4.165, 5.391], [8.773, 6.876, 13.941], [6.339, 5.727, 5.721], [6.504, 0.295, 8.596], [4.97, 0.663, 9.133], [0.684, 7.733, 10.589], [2.498, 0.951, 5.706], [7.126, 8.416, 7.803], [6.422, 2.822, 6.259], [9.533, 4.225, 5.496], [10.031, 5.451, 11.817], [5.733, 7.042, 9.583], [3.616, 3.906, 11.738], [4.58, 10.036, 10.26], [5.906, 7.376, 8.033], [1.139, 3.277, 18.337], [8.278, 2.88, 18.352], [5.91, 10.59, 12.478], [8.198, 7.158, 22.062], [4.647, 8.155, 18.314], [1.194, 8.412, 20.478], [4.468, 1.518, 17.192], [1.197, 0.438, 20.673], [2.946, 9.824, 20.962], [4.696, 8.412, 20.48], [4.826, 3.078, 18.386], [9.95, 6.008, 22.486], [2.946, 3.202, 22.433], [8.197, 5.686, 20.676], [9.947, 8.448, 22.435], [4.695, 3.162, 20.477], [6.443, 3.2, 22.432], [6.446, 8.451, 22.438], [2.948, 0.761, 22.486], [8.609, 9.239, 13.547], [3.224, 9.731, 18.847], [6.507, 1.852, 18.518], [2.947, 4.573, 20.962], [9.947, 9.823, 20.964], [1.285, 9.436, 17.256], [2.716, 7.5, 15.371], [9.947, 3.2, 22.431], [6.446, 0.761, 22.491], [1.197, 3.163, 20.477], [6.445, 9.595, 18.762], [6.332, 0.801, 15.014], [2.947, 6.011, 22.489], [4.882, 6.801, 16.756], [8.196, 8.413, 20.48], [4.699, 0.437, 20.672], [-0.326, 0.435, 17.284], [4.86, 4.318, 16.836], [4.696, 5.687, 20.673], [-0.446, 1.894, 18.684], [6.446, 9.823, 20.966], [2.795, 7.086, 18.289], [1.198, 7.158, 22.06], [6.414, 0.425, 17.042], [9.779, 9.55, 18.757], [8.124, 8.161, 18.373], [8.196, 0.436, 20.677], [7.985, 6.792, 16.454], [4.697, 1.908, 22.06], [6.445, 4.342, 18.884], [8.196, 1.909, 22.062], [4.696, 7.158, 22.062], [6.445, 6.012, 22.486], [2.996, 3.917, 18.852], [3.034, 0.168, 17.062], [7.846, 9.304, 16.584], [9.947, 0.761, 22.487], [1.198, 1.91, 22.06], [8.045, 4.263, 16.883], [10.024, 4.428, 14.932], [0.951, 7.835, 18.461], [6.445, 4.574, 20.962], [-0.13, 10.278, 15.337], [9.948, 4.574, 20.961], [8.356, 1.306, 16.951], [6.469, 7.017, 18.679], [6.028, 8.028, 14.548], [6.44, 5.562, 17.254], [1.199, 5.688, 20.67], [9.828, 5.374, 16.52], [2.943, 8.452, 22.432], [8.196, 3.162, 20.478], [3.176, 5.656, 16.275], [4.186, 8.667, 14.706], [9.918, 4.341, 18.694], [1.531, 1.59, 17.208], [9.814, 3.875, 13.096], [4.265, 3.643, 13.47], [2.6, 10.079, 15.151], [1.333, 4.812, 16.974], [2.648, 0.512, 13.366], [0.248, 7.326, 16.37], [0.538, 8.159, 13.666], [3.4, 4.864, 14.611], [4.747, 9.461, 16.694], [7.719, 8.169, 14.999], [9.634, 0.456, 13.592], [1.175, 8.662, 15.329], [9.699, 6.923, 18.629], [1.595, 5.044, 11.407], [2.522, 1.612, 10.902], [6.237, 2.558, 12.793]]}, "run_times": ["melt and quench of 2 cells with the learned potential PET-MAD, 64 runs (163 atoms): 2,509 to 5,820 s each on 4 vCPUs (AMD EPYC, Intel Xeon).", "r²SCAN relaxation, 128 runs (163 atoms): 96 to 949 s each on 16 vCPUs (AMD EPYC, Intel Xeon).", "HSE06 single point, 4 runs (163 atoms): 372 to 1,101 s each on 16 vCPUs (AMD EPYC, Intel Xeon)."]}